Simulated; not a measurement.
{"formula": "Y2PdPt3Al2", "space_group": "P3m1", "property": "electron–phonon coupling and superconductivity", "method": {"name": "Harmonic phonons and their coupling to the electrons by linear response in PBEsol, with spin–orbit coupling, and then the isotropic Eliashberg equations, with an assumed μ* of 0.13, the conventional value (arXiv:cond-mat/9604124), which we take at the phonons' root mean square energy", "program": "dft", "known_error": "In our tests on 11 heavy superconductors it gave 0.4 to 3.4 times the measured transition temperatures, and typically 0.8 times."}, "notes": ["The mesh of phonons stands for a supercell 12 Å wide. The electrons' smearing of 0.4 eV, with which the phonons were calculated, can hide a weak charge-density wave. For the sums over the Fermi surface, the phonons and their coupling were interpolated onto a much denser mesh.", "The anisotropic transition temperature is from equations that let the gap vary over the Fermi surface, and follow the density of states away from the Fermi level.", "A transition temperature of zero means that none was found down to 0.1 K.", "It's in PBEsol since we don't run r²SCAN's linear response with spin–orbit coupling."], "caution": "Some of these results are doubtful; see the notes after them.", "values": {"electron_phonon_coupling_lambda": 0.35, "lambda_by_the_element_that_moves": {"Y": 0.09, "Pd": 0.04, "Pt": 0.16, "Al": 0.06}, "three_lowest_branches_share_of_lambda_percent": 24, "most_strongly_coupled_share_of_the_zone_that_gives_half_of_lambda_percent": 45, "superconducting_temperature_K": 0.0, "superconducting_temperature_at_other_mu_star_K": {"0.10": 0.23, "0.16": 0}, "superconducting_temperature_anisotropic_K": 0.1, "sommerfeld_coefficient_with_phonon_enhancement_mJ_per_K2_per_mol_of_formula_units": 14, "states_of_both_spins_at_fermi_level_per_eV_per_atom": 0.53, "plasma_energy_eV": 4.3, "root_mean_square_fermi_speed_1e6_m_per_s": 0.49, "coupling_weighted_logarithmic_mean_phonon_energy_meV": 14, "coupling_weighted_root_mean_square_phonon_energy_meV": 18, "lambda_times_mean_square_phonon_energy_meV2": 110, "phonon_energy_below_which_half_of_lambda_lies_meV": 14, "highest_phonon_energy_meV": 39}, "structure": {"cell": {"a": 4.319, "c": 9.242}, "sites": [["Y", "1a", 0, 0, 0], ["Y", "1b", "1/3", "2/3", 0.4973], ["Pd", "1a", 0, 0, 0.6671], ["Pt", "1a", 0, 0, 0.3325], ["Pt", "1b", "1/3", "2/3", 0.1688], ["Pt", "1b", "1/3", "2/3", 0.8254], ["Al", "1c", "2/3", "1/3", 0.2501], ["Al", "1c", "2/3", "1/3", 0.7565]], "relaxed_in": "r²SCAN", "starting_structure": "a calculated one from the Open Quantum Materials Database"}, "ground_state": {"method": "r²SCAN", "program": "dft", "energy_above_hull_meV_per_atom": 15, "magnetic_order": "none"}, "notes_on_the_results": {"notes": ["The values aren't for the structure given, but for the one to which it relaxes again in PBEsol without spin–orbit coupling, where its volume is 2.2% smaller.", "The density of states is averaged over much less than 0.1 eV, and a mean over that range differs from it.", "With an eighth of the points on the mesh for the Fermi surface, λ comes out within 1%. The density of states on the mesh for the Fermi surface is 4% above the converged one, so λ is probably about as much too high. The figure that is given for the states at the Fermi level is the converged one, and not the mesh's. The phonons' own mesh wasn't refined. The phonons were calculated directly at none of the wavevectors that would double the primitive cell, so an instability there could be missed."]}, "run_times": {"this_property": ["PBEsol single point, 2 runs (8 atoms): 7 s (81 k-points) and 31 s (882 k-points) on 4 vCPUs (Intel Xeon).", "PBEsol relaxation (8 atoms, 300 k-points, 5 steps): 23 s on 4 vCPUs (Intel Xeon).", "PBEsol+SOC DFPT electron–phonon coupling with its ground state, Boltzmann resistivity and Eliashberg equations (8 atoms, 243 k-points, 9-point q-mesh, 4,608-point fine k- and q-mesh): 78 min on 60 vCPUs (Intel Xeon).", "Together these used 78 vCPU-hours."]}}